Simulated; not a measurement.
{"formula": "PdAgZn4", "space_group": "Cmmm", "property": "electric field gradients and quadrupole couplings", "method": {"name": "r²SCAN", "program": "our DFT code", "known_error": "In our tests on 74 crystals, 83 quadrupole couplings of various elements lay typically 10% from the measured ones, and within 25% four times in five, though small ones can be far off."}, "notes": ["The gradients are for atoms at rest. Vzz is the tensor's principal value of largest size. A coupling is the size of eQVzz/h, for the isotope's tabulated quadrupole moment Q (Stone, IAEA, INDC(NDS)-0833, 2021). A site's number counts its element's sites in the structure's order.", "The gradient at Pd is what is left of large parts that cancel. In our repeats of gradients over 0.3 × 10²¹ V/m² that passed our other checks, our DFT code's and VASP's sizes differed by over a quarter at 3 of 36 sites of Pd and 12 of 55 of Pt."], "caution": "Some of these results are doubtful; see the notes after them.", "structure": {"cell": {"a": 4.403, "b": 8.952, "c": 4.391}, "sites": [["Pd", "2a", 0, 0, 0], ["Ag", "2c", 0.5, 0, 0.5], ["Zn", "4i", 0, 0.3282, 0], ["Zn", "4j", 0, 0.1674, 0.5]], "relaxed_in": "r²SCAN", "starting_structure": "a calculated one from the Alexandria database"}, "values": {"sites": {"Pd": {"Vzz_1e21_V_per_m2": -1.41, "asymmetry": 0.14, "isotope": "105Pd", "quadrupole_coupling_size_MHz": 22.5, "highest_NQR_line_MHz": 6.71}, "Ag": {"Vzz_1e21_V_per_m2": -0.69, "asymmetry": 0.24}, "Zn1": {"Vzz_1e21_V_per_m2": 1.48, "asymmetry": 0.4, "Vzz_axis": "along c", "isotope": "67Zn", "quadrupole_coupling_size_MHz": 4.35, "highest_NQR_line_MHz": 1.27}, "Zn2": {"Vzz_1e21_V_per_m2": 1.18, "asymmetry": 0.8, "Vzz_axis": "along a", "isotope": "67Zn", "quadrupole_coupling_size_MHz": 3.47, "highest_NQR_line_MHz": 0.948}}}, "ground_state": {"method": "r²SCAN", "program": "our DFT code", "energy_above_hull_meV_per_atom": 49, "magnetic_order": "none"}, "repeats": [{"of": "a calculation of field gradients", "report": ["Electric field gradients at Zn, by VASP in r²SCAN, for the crystal at rest. Vzz is the tensor's principal value of largest size, in 10²¹ V/m², and η its asymmetry. C_Q is the size of eQVzz/h, for ⁶⁷Zn, which has spin 5/2 and Q = +122 mb. Every atom is held where it was in our DFT code's calculation of the field gradients.", "Zn1: Vzz = +1.30 along c and η = 0.44, so ⁶⁷Zn has C_Q = 3.83 MHz and its highest NQR line at 1.11 MHz.", "Zn2: Vzz = +1.06 along a and η = 0.73, so ⁶⁷Zn has C_Q = 3.12 MHz and its highest NQR line at 0.864 MHz.", "Of these sites Zn1 counts, since its gradient is the largest.", "Vzz at other sites: Pd −1.67, Ag −0.83.", "In our tests in r²SCAN, gradients of over 10²¹ V/m² differed between the two codes by 2.5% in the median, and by 14% or more at one site in ten.", "The number of sites follows from the structure, which the repeat holds, so it isn't checked."]}], "notes_on_the_results": {"notes": ["At Pd and Ag, a coarser mesh of k-points may change the gradient by up to a quarter, or by 0.04 × 10²¹ V/m² where it is small.", "Where the asymmetry is near 1, Vzz's sign and axis say little."]}, "run_times": {"this_property": ["Our DFT code, r²SCAN single point with electric field gradients (6 atoms, 4,704 k-points): 16 s on 16 vCPUs (AMD EPYC).", "Our DFT code, r²SCAN single point with electric field gradients (6 atoms, 2,000 k-points): 28 s on 4 vCPUs (AMD EPYC).", "Together these used 6.1 vCPU-minutes."]}}